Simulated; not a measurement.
{"formula": "Hf2NbPt", "space_group": "P4/mmm", "property": "Bader charges", "method": {"name": "r²SCAN, with Bader's analysis of the density", "program": "our DFT code", "known_error": "In our tests on over 100 crystals, our DFT code's and VASP's mean charges of an element differed by 0.01 e in the median, and by about 0.3 e at most, in perchlorates, where our DFT code's match a calculation with all the electrons."}, "notes": ["A Bader charge is not an oxidation state: in a salt it's usually smaller, and in an alloy it also counts how the atoms share the space.", "Our own script averages the atoms' charges, and gives any maximum of the density on a bond between two like atoms of a non-metal or metalloid to those atoms.", "Electrons between the atoms, as in an electride, count as an atom's unless the density has a maximum there.", "The values leave out spin–orbit coupling."], "structure": {"cell": {"a": 3.351, "c": 6.694}, "sites": [["Hf", "2g", 0, 0, 0.2555], ["Nb", "1c", 0.5, 0.5, 0], ["Pt", "1d", 0.5, 0.5, 0.5]], "relaxed_in": "r²SCAN", "starting_structure": "a calculated one from the Alexandria database"}, "values": {"mean_charges_e": {"Hf": 1.15, "Nb": -0.47, "Pt": -1.83}, "mean_basin_volumes_Å3": {"Hf": 15.3, "Nb": 20.6, "Pt": 24.1}}, "ground_state": {"method": "r²SCAN", "program": "our DFT code", "energy_above_hull_meV_per_atom": 52, "magnetic_order": "none"}, "run_times": {"this_property": ["Our DFT code, r²SCAN single point with Bader charges (4 atoms, 2,744 k-points): 30 s on 4 vCPUs (AMD EPYC)."]}}